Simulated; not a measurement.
{"formula": "Na4Al3Si9O24Cl", "space_group": "P1", "property": "relaxed structure and formation energy", "method": {"name": "r²SCAN", "program": "dft", "known_error": "On oxides and halides in our tests, it missed measured formation enthalpies by 0.07 eV per atom and volumes by 1% on average. Its competing phases and elements may have used any of our builds. Put on one zero, their energies agreed within 0.13 meV per atom in nine of ten, but about one magnetic run in fifty ended in another state."}, "notes": ["A learned potential took the relaxation's first steps, and DFT finished it. No distortion of lower symmetry was looked for, except any that an order of spins or orbitals brings, so the crystal may be unstable against one.", "The hull is built from a list of measured and predicted phases of these elements, in the same method. Most of those were relaxed by a learned potential and then loosely by DFT, which in a few left the potential's cell as it was.", "A label such as Na1 counts that element's sites, in the structure's order.", "Our list of phases has no other structure of this formula, so none was compared.", "The relaxed crystal is itself among the listed phases, one from the Materials Project.", "The gap in r²SCAN is typically 20 to 30% too narrow, by our tests."], "structure": {"cell": {"a": 7.574, "b": 9.244, "c": 9.266, "alpha": 80.53, "beta": 66.37, "gamma": 66.41}, "sites": [["Na", "1a", 0, 0, 0], ["Na", "1a", 0.1006, 0.2483, 0.5796], ["Na", "1a", 0.3617, 0.5697, 0.7266], ["Na", "1a", 0.4737, 0.8365, 0.342], ["Al", "1a", 0.0949, 0.3347, 0.9073], ["Al", "1a", 0.5114, 0.1635, 0.2353], ["Al", "1a", 0.784, 0.478, 0.4008], ["Si", "1a", 0.1101, 0.1508, 0.2322], ["Si", "1a", 0.3532, 0.4884, 0.4091], ["Si", "1a", 0.3525, 0.659, 0.0843], ["Si", "1a", 0.5595, 0.1627, 0.7296], ["Si", "1a", 0.6486, 0.8376, 0.9123], ["Si", "1a", 0.6784, 0.338, 0.9102], ["Si", "1a", 0.8169, 0.9791, 0.4081], ["Si", "1a", 0.8917, 0.654, 0.591], ["Si", "1a", 0.9511, 0.6587, 0.0755], ["O", "1a", 0.0308, 0.0025, 0.2928], ["O", "1a", 0.0785, 0.5177, 0.9506], ["O", "1a", 0.0899, 0.2016, 0.063], ["O", "1a", 0.1196, 0.7266, 0.0813], ["O", "1a", 0.1373, 0.5586, 0.5602], ["O", "1a", 0.3242, 0.2591, 0.7459], ["O", "1a", 0.3446, 0.0833, 0.2264], ["O", "1a", 0.3489, 0.6121, 0.2603], ["O", "1a", 0.3719, 0.3216, 0.3652], ["O", "1a", 0.4429, 0.7992, 0.0249], ["O", "1a", 0.4923, 0.5118, 0.9636], ["O", "1a", 0.5301, 0.4879, 0.4621], ["O", "1a", 0.5804, 0.0166, 0.8535], ["O", "1a", 0.6451, 0.2832, 0.7675], ["O", "1a", 0.6623, 0.2147, 0.0534], ["O", "1a", 0.6749, 0.006, 0.3089], ["O", "1a", 0.7032, 0.0999, 0.5534], ["O", "1a", 0.7771, 0.7148, 0.77], ["O", "1a", 0.7941, 0.5419, 0.5629], ["O", "1a", 0.7934, 0.8122, 0.0126], ["O", "1a", 0.8138, 0.6133, 0.2453], ["O", "1a", 0.8753, 0.8006, 0.4709], ["O", "1a", 0.9036, 0.3479, 0.8411], ["O", "1a", 0.9723, 0.2918, 0.3582], ["Cl", "1a", 0.232, 0.9067, 0.6695]], "relaxed_in": "r²SCAN", "before_relaxation": {"source": "a calculated one from the Materials Project", "space_group": "P1", "cell": {"a": 7.636, "b": 9.396, "c": 9.43, "alpha": 80.67, "beta": 66.52, "gamma": 66.77}, "sites": [["Na", "1a", 0, 0, 0], ["Na", "1a", 0.0964, 0.2494, 0.5852], ["Na", "1a", 0.3571, 0.5768, 0.7245], ["Na", "1a", 0.4613, 0.845, 0.3461], ["Al", "1a", 0.0915, 0.334, 0.9144], ["Al", "1a", 0.5056, 0.1692, 0.2416], ["Al", "1a", 0.7784, 0.4867, 0.3995], ["Si", "1a", 0.1006, 0.1592, 0.2393], ["Si", "1a", 0.3487, 0.4944, 0.4071], ["Si", "1a", 0.3543, 0.6563, 0.0815], ["Si", "1a", 0.5557, 0.1608, 0.7373], ["Si", "1a", 0.6511, 0.8348, 0.9104], ["Si", "1a", 0.6766, 0.3358, 0.916], ["Si", "1a", 0.8078, 0.9862, 0.4146], ["Si", "1a", 0.8875, 0.6604, 0.5886], ["Si", "1a", 0.9506, 0.6585, 0.074], ["O", "1a", 0.0207, 0.0123, 0.3032], ["O", "1a", 0.075, 0.517, 0.9528], ["O", "1a", 0.0838, 0.204, 0.0701], ["O", "1a", 0.1225, 0.7255, 0.0763], ["O", "1a", 0.1329, 0.5651, 0.5556], ["O", "1a", 0.3204, 0.2576, 0.7564], ["O", "1a", 0.3345, 0.0925, 0.2347], ["O", "1a", 0.3448, 0.6134, 0.2574], ["O", "1a", 0.3692, 0.3264, 0.369], ["O", "1a", 0.4474, 0.7941, 0.0223], ["O", "1a", 0.4925, 0.509, 0.9643], ["O", "1a", 0.5234, 0.4988, 0.46], ["O", "1a", 0.578, 0.0132, 0.8566], ["O", "1a", 0.6467, 0.277, 0.7749], ["O", "1a", 0.658, 0.2173, 0.0608], ["O", "1a", 0.6664, 0.0129, 0.3155], ["O", "1a", 0.6927, 0.1028, 0.561], ["O", "1a", 0.7793, 0.7159, 0.7674], ["O", "1a", 0.7859, 0.5515, 0.5608], ["O", "1a", 0.7968, 0.8108, 0.009], ["O", "1a", 0.8115, 0.6181, 0.2435], ["O", "1a", 0.8694, 0.8082, 0.473], ["O", "1a", 0.9023, 0.3453, 0.8466], ["O", "1a", 0.9637, 0.3016, 0.3607], ["Cl", "1a", 0.2263, 0.9106, 0.6702]]}}, "values": {"formation_energy_eV_per_atom": -2.96, "energy_above_hull_meV_per_atom": 10, "cohesive_energy_eV_per_atom": 6.05, "band_gap_eV": 5.22, "gap_is_direct": true, "least_direct_gap_eV": 5.22, "density_g_per_cm3": 2.58, "volume_Å3_per_atom": 13.28, "magnetic_order": "none", "dimensions_of_bonding": 3, "is_polar": true, "nearest_neighbours_Å": {"Si–O": 1.6, "Al–O": 1.72, "Na–O": 2.35, "Na–Cl": 2.87}, "neighbours": {"Na1": "8 O at 2.42 to 3.24 Å and 1 Cl at 2.92 Å [3 more O at 3.87 to 3.98 Å]", "Na2 and Na3": "7 O at 2.35 to 3.09 Å and 1 Cl at 2.89 to 2.99 Å [1 more O at 3.30 to 3.32 Å]", "Na4": "7 O (3 at 2.36 to 2.50 and 4 at 2.90 to 3.15 Å), 1 Cl at 2.87 Å and 1 Al at 3.11 Å [1 more O at 3.27 Å]", "Al1, Al2 and Al3": "4 O at 1.72 to 1.75 Å [AlO₄ tetrahedron, angles 102 to 115°]", "Si1, Si2, Si3, Si4, Si5, Si6, Si7, Si8 and Si9": "4 O at 1.60 to 1.65 Å [SiO₄ tetrahedron, angles 103 to 117°]", "O1, O8 and O11": "2 Si at 1.61 to 1.64 Å (136 to 153° apart) and 1 Na at 2.65 to 2.90 Å", "O2, O3, O7, O9, O15, O21, O23 and O24": "1 Si at 1.60 to 1.61 Å, 1 Al at 1.72 to 1.75 Å (Si–O–Al 136 to 150°) and 1 Na at 2.36 to 2.52 Å", "O4": "2 Si at 1.63 and 1.65 Å (139° apart) and 1 Na at 2.42 Å", "O5 and O20": "2 Si at 1.63 to 1.65 Å (135 to 137° apart) and 2 Na at 2.73 to 3.02 Å", "O6 and O19": "1 Si at 1.60 Å, 1 Al at 1.74 Å (Si–O–Al 133 to 136°) and 2 Na at 2.74 to 2.97 Å", "O10": "2 Si at 1.62 and 1.63 Å (143° apart) and 2 Na at 3.12 and 3.20 Å", "O12 and O16": "1 Si at 1.60 Å, 1 Al at 1.74 Å (Si–O–Al 138 to 146°) and 2 Na (1 at 2.35 to 2.50 and 1 at 2.92 to 3.15 Å)", "O13, O17, O18 and O22": "2 Si at 1.60 to 1.62 Å (157 to 160° apart)", "O14": "2 Si at 1.63 Å (142° apart) and 2 Na at 2.75 and 3.09 Å", "Cl": "4 Na at 2.87 to 2.99 Å"}, "shortest_distances_of_other_pairs_Å": {"Si–Si": 3.03, "Al–Si": 3.06, "Na–Si": 3.18, "Na–Na": 3.98}, "lowest_mixture_of_other_formulas": [{"formula": "NaAlSi3O8", "space_group": "P-1", "share_of_atoms": 0.951, "formation_energy_eV_per_atom": -3.014, "structure_is_from": "the Materials Project"}, {"formula": "NaCl", "space_group": "Fm-3m", "share_of_atoms": 0.049, "formation_energy_eV_per_atom": -2.098, "structure_is_from": "the Materials Project"}], "energy_above_that_mixture_meV_per_atom": 10}, "measured": ["Measured on Na4Al3Si9O24Cl (marialite, I4/m): density 2.56 g/cm³.", "Measured on Na4(AlSi3O8)3Cl (marialite, I4/m): density 2.5 g/cm³.", "Measured on Na4Al3Si9O24Cl (marialite, I4/m): density 2.566 g/cm³ (298 K, X-ray diffraction)."], "notes_on_the_results": {"notes": ["Through its 7 to 8 O and 1 Cl, each Na shares edges with 2 to 3 Na, 2 Al and 3 to 5 Si, and corners with 2 to 3 Na, 0 to 1 Al and 2 to 4 Si. Through their 4 O, Al1 and Al3 each share edges with 3 Na, and corners with 4 Si. Through its 4 O, Al2 shares edges with 2 Na, and corners with 1 Na and 4 Si. Through its 4 O, each Si shares edges with 1 to 3 Na, and corners with 0 to 2 Na, 0 to 3 Al and 1 to 4 Si (Si–O–Si 135 to 160°).", "The formation energy is relative to bcc Na, fcc Al, diamond Si, O₂ molecules and Cl₂ molecules.", "No moments survive from a start with parallel spins.", "The band gap is direct, at Γ. The valence bands are as high at the zone-boundary point k = (0, 0.5, 0.5), to within 0.01 eV. Here k is in the reciprocal axes of the conventional cell."]}, "run_times": {"relaxation_and_ground_state": ["The learned potential PET-MAD, first guess at the structure, which DFT may not use (41 atoms): 40 s on 4 vCPUs (AMD EPYC).", "r²SCAN single point, 2 runs (41 atoms): 33 s (3×3×3 k-mesh, spin-polarised) and 54 s (80 k-points) on 16 vCPUs (Intel Xeon).", "r²SCAN relaxation (41 atoms, 3×3×3 k-mesh, 6 steps): 33 s on 16 vCPUs (Intel Xeon).", "r²SCAN single point with band energies, 2 runs (41 atoms, 3×3×3 k-mesh): 65 s (bands at 29 k-points) and 2.0 min (bands at 106 k-points) on 16 vCPUs (Intel Xeon).", "Together these used 85 vCPU-minutes."]}}